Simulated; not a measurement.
{"formula": "ScPdGe", "space_group": "Pnma", "property": "electric field gradients and quadrupole couplings", "method": {"name": "r²SCAN", "program": "our DFT code", "known_error": "In our tests on 74 crystals, 83 quadrupole couplings of various elements lay typically 10% from the measured ones, and within 25% four times in five, though small ones can be far off."}, "notes": ["The gradients are for atoms at rest. Vzz is the tensor's principal value of largest size. A coupling is the size of eQVzz/h, for the isotope's tabulated quadrupole moment Q (Stone, IAEA, INDC(NDS)-0833, 2021).", "The gradient at Pd is what is left of large parts that cancel. In our repeats of gradients over 0.3 × 10²¹ V/m² that passed our other checks, our DFT code's and VASP's sizes differed by over a quarter at 3 of 36 sites of Pd and 12 of 55 of Pt."], "caution": "Some of these results are doubtful; see the notes after them.", "structure": {"cell": {"a": 6.61, "b": 4.102, "c": 7.626}, "sites": [["Sc", "4c", 0.015, 0.25, 0.1948], ["Pd", "4c", 0.168, 0.25, 0.5721], ["Ge", "4c", 0.2732, 0.25, 0.8905]], "relaxed_in": "r²SCAN", "starting_structure": "a calculated one from the Alexandria database"}, "values": {"sites": {"Sc": {"Vzz_1e21_V_per_m2": -0.67, "asymmetry": 0.92, "Vzz_axis": "towards a neighbouring Pd", "isotope": "45Sc", "quadrupole_coupling_size_MHz": 3.56, "highest_NQR_line_MHz": 0.695}, "Pd": {"Vzz_1e21_V_per_m2": 3.01, "asymmetry": 0.78, "isotope": "105Pd", "quadrupole_coupling_size_MHz": 48.1, "highest_NQR_line_MHz": 13.2}, "Ge": {"Vzz_1e21_V_per_m2": 4.28, "asymmetry": 0.6, "isotope": "73Ge", "quadrupole_coupling_size_MHz": 20.3, "highest_NQR_line_MHz": 3.28}}}, "ground_state": {"method": "r²SCAN", "program": "our DFT code", "energy_above_hull_meV_per_atom": 15, "magnetic_order": "none"}, "notes_on_the_results": {"notes": ["At Pd and Ge, a coarser mesh of k-points may change the gradient by up to a quarter, or by 0.04 × 10²¹ V/m² where it is small.", "Where the asymmetry is near 1, Vzz's sign and axis say little.", "The remaining notes are on the crystal's structure and ground state.", "The crystal lies 15 meV per atom above another structure of this formula, one from the Materials Project in space group P-62m."]}, "run_times": {"this_property": ["Our DFT code, r²SCAN single point with electric field gradients, 2 runs (12 atoms): 9 s (450 k-points) and 14 s (896 k-points) on 16 vCPUs (AMD EPYC)."]}}